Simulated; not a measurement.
{"formula": "Sc7SnS5", "space_group": "Cmcm", "property": "orbital make-up of the electronic states", "method": {"name": "r²SCAN, with Löwdin's projections of the states", "program": "our DFT code", "known_error": "In our tests on 61 crystals, our DFT code and VASP agreed within 0.05 eV on a centre and 1 point on a share nine times in ten, but another choice of orbitals often changes a share by 10 to 60% of itself, and typically moves a centre by 0.1 eV, or by 0.3 for an early metal's d and 0.7 for a metal's p."}, "notes": ["Our DFT code projects the states on free atoms' orbitals, made orthogonal by Löwdin's method, and our own script averages over energy, so counts and shares are approximate.", "A shell's centre is the mean energy of the middle 80% of its filled states, over all its element's atoms, and its marks are the means around their 10% and 90% points. Its count includes its share of the bonds, so a formally empty shell has one too.", "Energies are from the Fermi level, and states are counted down to −17 eV. A shell may have gaps between its marks, so its centre is a mean and needn't be a level. Weight in a distant band can pull a mark far out, and the centre too.", "Densities of states are of both spins, and are converged to about 5%, except beside narrow peaks and in dips. Those at the Fermi level are averaged over about 0.1 eV, so beside a steep edge they take in its tail.", "The rest of the states lies in shells that aren't named, such as most elements' outer s, or in no orbital, as between the atoms. Most metals' empty p shells aren't projected on, so their neighbours' counts and shares take in part of that weight.", "The d shell of Sc is wide enough to take in part of the neighbours' states, so its weight in the filled states and at the Fermi level can be too high.", "These states are calculated without spin–orbit coupling, which would split Sn 5p."], "values": {"filled_shells": {"Sc 3d": {"electrons_per_atom": 2.0, "centre_eV": -2.86, "lower_mark_eV": null, "upper_mark_eV": -0.2}, "Sn 5s": {"electrons_per_atom": 1.4, "centre_eV": -7.86, "lower_mark_eV": -8.7, "upper_mark_eV": -5.8}, "Sn 5p": {"electrons_per_atom": 3.3, "centre_eV": -2.48, "lower_mark_eV": -4.3, "upper_mark_eV": -1.5}, "S 3p": {"electrons_per_atom": 4.8, "centre_eV": -5.56, "lower_mark_eV": -6.8, "upper_mark_eV": -4.5}}, "states_at_the_fermi_level_per_eV_per_atom": 0.74, "mean_states_per_eV_per_atom_in_ranges_from_the_fermi_level": {"−1.5 to 0 eV": 0.39, "−0.3 to 0 eV": 0.61, "0 to 0.3 eV": 0.68, "0 to 1.5 eV": 0.81}, "shares_at_the_fermi_level_percent": {"Sc 3d": 85, "S 3p": 4, "Sn 5p": 3, "the rest": 8}, "states_at_the_fermi_level_per_eV_per_atom_of_its_element": {"Sc 3d": 1.16, "Sn 5s": 0.017, "Sn 5p": 0.28, "S 3p": 0.068}}, "structure": {"cell": {"a": 3.697, "b": 12.249, "c": 21.977}, "sites": [["Sc", "4c", 0, 0.4916, 0.25], ["Sc", "8f", 0, 0.0934, 0.6126], ["Sc", "8f", 0, 0.1762, 0.173], ["Sc", "8f", 0, 0.3611, 0.5354], ["Sn", "4c", 0, 0.8066, 0.25], ["S", "4a", 0, 0, 0], ["S", "8f", 0, 0.2746, 0.0714], ["S", "8f", 0, 0.4543, 0.6393]], "relaxed_in": "r²SCAN", "starting_structure": "a calculated one from the Alexandria database"}, "ground_state": {"method": "r²SCAN", "program": "our DFT code", "energy_above_hull_meV_per_atom": 14, "magnetic_order": "none"}, "notes_on_the_results": {"notes": ["Part of Sc 3d lies far down, among the s bands, which pull its lower mark down to −8.6 eV, so that isn't given as a value.", "Within 1.5 eV of the Fermi level the density of states, per eV and atom and averaged over about 0.1 eV, is highest (1.36) at the upper end of that range. Within 1.5 eV of the Fermi level it is lowest (0.17) at the lower end of that range."]}, "run_times": {"this_property": ["Our DFT code, r²SCAN single point with density of states (26 atoms, 300 k-points, 1,083-point k-mesh for the density of states): 4.0 min on 16 vCPUs (Intel Xeon)."]}}